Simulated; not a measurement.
{"series": "Loss of an alkene from OiPr in M(OiPr)3, in the gas", "what_changes": "the central atom, M", "about": "These values are gathered from the members' own records, and the series may have further members that aren't given here. A pair of members is compared in the methods that have both. The methods disagree on it if two put it in opposite orders, each by more than any stated margin, and it's otherwise too close to tell if one is within that margin. Signs are counted likewise. A percentage is null where the mean size is within the margin. Agreement between methods doesn't show that they're right.", "quantities": [{"quantity": "the reaction's enthalpy at 298 K, in kJ/mol", "methods_and_checks": ["Single points, in Gaussian bases, on PBE0-D3(BJ) structures, with shared vibrational and spin–orbit terms. CCSD(T) is in a triple-zeta basis, with MP2's correction to quadruple zeta. A member may never have been made. The check that follows covers only the members that are marked as within it. On 16 measured enthalpies of reductive elimination (of H2, CH4, SiH4 or a halogen, mostly from groups 13 and 14), ωB97M-V is off by a mean of 11 kJ/mol (3.7%), and passes the marks that were set beforehand."], "members": [{"member": "Sc(OiPr)3", "ωB97M-V": 63.8, "PBE0-D3(BJ)": 75.2, "r²SCAN-D4": 70.9, "ωB97M(2)": 67.8, "CCSD(T)": 64.3}, {"member": "Y(OiPr)3", "ωB97M-V": 61.7, "PBE0-D3(BJ)": 72.8, "r²SCAN-D4": 67.8, "ωB97M(2)": 65.0, "CCSD(T)": 61.4}, {"member": "La(OiPr)3", "ωB97M-V": 63.1, "PBE0-D3(BJ)": 75.8, "r²SCAN-D4": 70.6, "ωB97M(2)": 66.8, "CCSD(T)": 63.1}, {"member": "Lu(OiPr)3", "ωB97M-V": 61.9, "PBE0-D3(BJ)": 72.7, "r²SCAN-D4": 67.8, "ωB97M(2)": 65.7, "CCSD(T)": 61.7}, {"member": "B(OiPr)3", "ωB97M-V": 64.9, "PBE0-D3(BJ)": 70.6, "r²SCAN-D4": 67.3, "ωB97M(2)": 66.2, "CCSD(T)": 61.3}, {"member": "Al(OiPr)3", "ωB97M-V": 58.9, "PBE0-D3(BJ)": 67.0, "r²SCAN-D4": 62.4, "ωB97M(2)": 59.3, "CCSD(T)": 53.8}, {"member": "In(OiPr)3", "ωB97M-V": 63.5, "PBE0-D3(BJ)": 71.5, "r²SCAN-D4": 68.8, "ωB97M(2)": 65.7, "CCSD(T)": 61.5}, {"member": "P(OiPr)3", "ωB97M-V": 68.4, "PBE0-D3(BJ)": 74.5, "r²SCAN-D4": 70.9, "ωB97M(2)": 70.5, "CCSD(T)": 66.3}, {"member": "As(OiPr)3", "ωB97M-V": 60.7, "PBE0-D3(BJ)": 68.2, "r²SCAN-D4": 64.4, "ωB97M(2)": 64.3, "CCSD(T)": 60.1}, {"member": "Sb(OiPr)3", "ωB97M-V": 59.4, "PBE0-D3(BJ)": 66.7, "r²SCAN-D4": 61.2, "ωB97M(2)": 62.0, "CCSD(T)": 58.6}, {"member": "Bi(OiPr)3", "ωB97M-V": 63.2, "PBE0-D3(BJ)": 69.5, "r²SCAN-D4": 64.0, "ωB97M(2)": 65.1, "CCSD(T)": 61.6}], "agreement": {"margin": 4.0, "all methods": {"on_each_member's_sign": {"agree": 11, "disagree": 0}, "on_each_pair's_order": {"agree": 8, "disagree": 0, "too_close_to_tell": 47}}, "PBE0-D3(BJ) against ωB97M-V": {"on_each_member's_sign": {"agree": 11, "disagree": 0}, "on_each_pair's_order": {"agree": 9, "disagree": 0, "too_close_to_tell": 46}, "mean_difference": 8.64, "mean_absolute_difference_as_percent_of_the_mean_size": 13.8, "mean_absolute_difference_in_changes_between_members_as_percent_of_their_mean_size": null}, "r²SCAN-D4 against ωB97M-V": {"on_each_member's_sign": {"agree": 11, "disagree": 0}, "on_each_pair's_order": {"agree": 11, "disagree": 0, "too_close_to_tell": 44}, "mean_difference": 4.24, "mean_absolute_difference_as_percent_of_the_mean_size": 6.8, "mean_absolute_difference_in_changes_between_members_as_percent_of_their_mean_size": null}, "ωB97M(2) against ωB97M-V": {"on_each_member's_sign": {"agree": 11, "disagree": 0}, "on_each_pair's_order": {"agree": 14, "disagree": 0, "too_close_to_tell": 41}, "mean_difference": 2.63, "mean_absolute_difference_as_percent_of_the_mean_size": 4.2, "mean_absolute_difference_in_changes_between_members_as_percent_of_their_mean_size": null}, "CCSD(T) against ωB97M-V": {"on_each_member's_sign": {"agree": 11, "disagree": 0}, "on_each_pair's_order": {"agree": 13, "disagree": 0, "too_close_to_tell": 42}, "mean_difference": -1.44, "mean_absolute_difference_as_percent_of_the_mean_size": 2.4, "mean_absolute_difference_in_changes_between_members_as_percent_of_their_mean_size": null}}}, {"quantity": "the saddle point's enthalpy over the separate reactants at 298 K, in kJ/mol", "methods_and_checks": ["Single points, in Gaussian bases, on PBE0-D3(BJ) structures, with shared vibrational and spin–orbit terms. CCSD(T) is in a triple-zeta basis, with MP2's correction to quadruple zeta. A member may never have been made. The check that follows covers only the members that are marked as within it. A check on 9 measured activation energies (of β-hydride elimination from alkyls of B, Al and Ga, and of the decay of SiH4, Si2H6 and GeH4) missed its marks, as only 5 gave a saddle in PBE0. With ωB97M-V added for such saddles, 9 of the same cases give one, and ωB97M-V is off by a mean of 10 kJ/mol (6.3%), and most on Si2H6, whose saddle lies under its products. Its changes between like molecules are 83% off, and too few are clear for a verdict."], "members": [{"member": "Sc(OiPr)3", "ωB97M-V": 273.7, "PBE0-D3(BJ)": 268.2, "r²SCAN-D4": 253.5, "ωB97M(2)": 275.6, "CCSD(T)": 280.0}, {"member": "Y(OiPr)3", "ωB97M-V": 276.6, "PBE0-D3(BJ)": 271.4, "r²SCAN-D4": 262.3, "ωB97M(2)": 279.3, "CCSD(T)": 281.1}, {"member": "La(OiPr)3", "ωB97M-V": 270.2, "PBE0-D3(BJ)": 268.4, "r²SCAN-D4": 263.1, "ωB97M(2)": 273.6, "CCSD(T)": 273.6}, {"member": "Lu(OiPr)3", "ωB97M-V": 274.2, "PBE0-D3(BJ)": 268.7, "r²SCAN-D4": 258.0, "ωB97M(2)": 275.6, "CCSD(T)": 277.8}, {"member": "B(OiPr)3", "ωB97M-V": 259.8, "PBE0-D3(BJ)": 253.2, "r²SCAN-D4": 237.3, "ωB97M(2)": 263.0, "CCSD(T)": 266.3}, {"member": "Al(OiPr)3", "ωB97M-V": 258.5, "PBE0-D3(BJ)": 253.5, "r²SCAN-D4": 237.8, "ωB97M(2)": 259.3, "CCSD(T)": 263.6}, {"member": "In(OiPr)3", "ωB97M-V": 253.8, "PBE0-D3(BJ)": 242.9, "r²SCAN-D4": 229.4, "ωB97M(2)": 253.1, "CCSD(T)": 254.2}, {"member": "P(OiPr)3", "ωB97M-V": 236.9, "PBE0-D3(BJ)": 229.4, "r²SCAN-D4": 212.6, "ωB97M(2)": 240.1, "CCSD(T)": 244.1}, {"member": "As(OiPr)3", "ωB97M-V": 241.0, "PBE0-D3(BJ)": 235.3, "r²SCAN-D4": 219.7, "ωB97M(2)": 242.7, "CCSD(T)": 246.8}, {"member": "Sb(OiPr)3", "ωB97M-V": 243.0, "PBE0-D3(BJ)": 236.1, "r²SCAN-D4": 219.6, "ωB97M(2)": 242.1, "CCSD(T)": 246.3}, {"member": "Bi(OiPr)3", "ωB97M-V": 247.9, "PBE0-D3(BJ)": 239.3, "r²SCAN-D4": 223.0, "ωB97M(2)": 244.5, "CCSD(T)": 248.0}], "agreement": {"margin": 4.0, "all methods": {"on_each_member's_sign": {"agree": 11, "disagree": 0}, "on_each_pair's_order": {"agree": 41, "disagree": 2, "too_close_to_tell": 12}}, "PBE0-D3(BJ) against ωB97M-V": {"on_each_member's_sign": {"agree": 11, "disagree": 0}, "on_each_pair's_order": {"agree": 44, "disagree": 0, "too_close_to_tell": 11}, "mean_difference": -6.29, "mean_absolute_difference_as_percent_of_the_mean_size": 2.4, "mean_absolute_difference_in_changes_between_members_as_percent_of_their_mean_size": 14.9}, "r²SCAN-D4 against ωB97M-V": {"on_each_member's_sign": {"agree": 11, "disagree": 0}, "on_each_pair's_order": {"agree": 45, "disagree": 0, "too_close_to_tell": 10}, "mean_difference": -19.9, "mean_absolute_difference_as_percent_of_the_mean_size": 7.7, "mean_absolute_difference_in_changes_between_members_as_percent_of_their_mean_size": 34.2}, "ωB97M(2) against ωB97M-V": {"on_each_member's_sign": {"agree": 11, "disagree": 0}, "on_each_pair's_order": {"agree": 44, "disagree": 0, "too_close_to_tell": 11}, "mean_difference": 1.21, "mean_absolute_difference_as_percent_of_the_mean_size": 0.8, "mean_absolute_difference_in_changes_between_members_as_percent_of_their_mean_size": 14.0}, "CCSD(T) against ωB97M-V": {"on_each_member's_sign": {"agree": 11, "disagree": 0}, "on_each_pair's_order": {"agree": 43, "disagree": 0, "too_close_to_tell": 12}, "mean_difference": 4.2, "mean_absolute_difference_as_percent_of_the_mean_size": 1.6, "mean_absolute_difference_in_changes_between_members_as_percent_of_their_mean_size": 15.9}}}]}